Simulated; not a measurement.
{"formula": "Y2ZrNiCu2Al3", "space_group": "Amm2", "property": "optical response and colour of a metal", "method": {"name": "r²SCAN", "program": "dft", "known_error": "In our tests on 21 metals, its reflectance near 633 nm missed the measured one by 4 percentage points in the median, but by 19 to 28 in copper, TiN and AuAl₂, and in an earlier test by 38 in VN."}, "notes": ["The spectrum is that of independent particles, without local fields or spin–orbit coupling. The free electrons' damping isn't calculated, but taken as 0.1 eV. The transitions between bands are smeared by 0.1 eV, and their lifetimes, which would smooth peaks and dips, are left out.", "A reflectance is a flat surface's at normal incidence, and the colour is that of its mirror reflection in daylight. They and ε are means over polarisations. The film is free-standing and has that mean ε, and the sunlight is AM1.5G. The sphere is far smaller than the wavelength, and a value for a range is a mean over photon energy.", "r²SCAN puts the filled d bands of Cu too high, so any transitions from them begin too low, in a true metal by some tenths of an eV.", "The lowest plasmon is taken as the first energy at which ε₁ rises through zero with an ε₂ under 2, or under 5 if that zero is sharp. The strongest peak of energy loss can lie far higher. Over 8 eV ε₁ often grazes zero, so the plasmon can be many eV wide, and another zero could have counted. Its energy hasn't been tested against measurement."], "structure": {"cell": {"a": 3.944, "b": 11.993, "c": 6.816}, "sites": [["Y", "4d", 0, 0.2053, 0], ["Zr", "2a", 0, 0, 0.3898], ["Ni", "2a", 0, 0, 0.784], ["Cu", "4e", 0.5, 0.1587, 0.2986], ["Al", "2b", 0.5, 0, 0.0328], ["Al", "4e", 0.5, 0.1133, 0.6731]], "relaxed_in": "r²SCAN", "starting_structure": "a calculated one from the Open Quantum Materials Database"}, "values": {"unscreened_plasma_energy_of_free_electrons_eV": 3.33, "least_unscreened_plasma_energy_over_polarisations_eV": 2.8, "polarisation_of_plasmon_and_onset": "along a", "lowest_plasmon_eV": 14.83, "interband_onset_eV": null, "reflectance_percent": {"450 nm": 51, "550 nm": 52, "633 nm": 53, "650 nm": 53}, "permittivity_at_633_nm": {"ε1": 0.56, "ε2": 19}, "interband_ε2": {"0.5 eV": 60, "0.75 eV": 35, "1 eV": 27, "1.25 eV": 24, "1.5 eV": 22, "2 eV": 19, "3 eV": 13, "5 eV": 8.9}, "colour_CIELAB": {"L*": 77, "a*": 1, "b*": 0, "C*": 1}, "sunlight_absorbed_by_an_opaque_piece_percent": 44, "daylight_through_a_10_nm_film_percent": 25, "width_of_hyperbolic_range_eV": 0.0, "absorption_of_a_small_sphere_in_water_um2_per_um3": {"400 to 700 nm": 16, "700 to 1350 nm": 5.9}, "mean_interband_ε2_from_800_to_2500_nm": 30}, "ground_state": {"method": "r²SCAN", "program": "dft", "energy_above_hull_meV_per_atom": 30, "magnetic_order": "none"}, "notes_on_the_results": {"notes": ["The free electrons' plasma energy is 3.33 eV (4.0 along a, 3.1 along b and 2.8 along c). The plasmon is given for light polarised along a, where the crystal conducts best. That polarisation's ε₁ first rises through zero at 1.26 eV, but with an ε₂ of 15 that is too damped to count as a plasmon. The lowest zero that is sharp, or has little loss, is the plasmon at 14.83 eV.", "For light polarised along a, the ε₂ of the transitions between bands is already over 1 at 0.3 eV, the lowest energy that is looked at, so no onset is given. A clear window, in which it stays under 1 just above the plasmon, is looked for only where the plasmon lies under 5 eV.", "At 633 nm, by axis, ε is 1.4 + 18i along a, 1.0 + 18i along b and −0.77 + 22i along c. Depending on the polarisation, it reflects 51% along a, 51% along b and 56% along c, a contrast of 5 points.", "The absorption of a small sphere of it in water has no strong, clear peak between 0.5 and 5 eV, but rises to 57 μm² per μm³ by 5 eV. The sphere's plasmon needs ε₁ near −3.5 and a small ε₂.", "From 1.65 eV to 2.52 eV, ε₁ is negative for one polarisation and positive for another, and that is the widest of several such stretches. But to count as hyperbolic it has to be larger in size than ε₂ in both, and no such range is 0.05 eV wide. Within that stretch it comes nearest at 2.24 eV, where ε is −0.77 + 17i along a, 2.7 + 16i along b and −2.2 + 20i along c."]}, "run_times": {"this_property": ["r²SCAN single point with independent-particle optics (9 atoms, 420 k-points, 210-point k-mesh for the optics, 119 bands, k·p interpolation between the k-points): 89 s on 4 vCPUs (AMD EPYC)."]}}